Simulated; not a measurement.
{"film": "amorphous In–Ga oxide (In:Ga = 1:1)", "defect": "an added water molecule", "series": "Water molecules in amorphous In–Ga oxide (In:Ga = 1:1), from site to site", "method": "Plane-wave PAW DFT in our DFT code, at the one k-point (¼, ¼, ¼) and at the film's own fixed lattice. r²SCAN found the structures, with the middle of a smooth cutoff at 330 eV in the searches and then at 540 eV. HSE06, DD-PBE0 and HISS are single points at those structures, at 510 eV. DD-PBE0 has 1/ε∞ = 0.275 of exact exchange, by the film's calculated ε∞, and HISS is a double range-separated hybrid. An even number of electrons was relaxed without spin, and then tested for a lower magnetic state in r²SCAN, but not in the hybrids. \"HSE06, relaxed\" is no single point, but has each structure converged again in HSE06. At each charge DFT relaxed starting structures about the site. Where a first round of those gave a form of the wanted sort, with an even number of electrons, a learned potential proposed more. The lowest form of that sort was taken, which needn't be the lowest in the cell. Where hops were searched, it then settled, step by step, into any lower minimum that it reaches with its charge kept, either over less than 0.2 eV or, if that minimum is no hop away, by a way no higher than its lowest hop. The film wasn't annealed about it. Only the neutral molecule was searched, whole or split into two hydroxyls. For those, each H in turn was also tried on every O within 6 Å of the chosen one, so they needn't be neighbours. The first starts lay within about 3.5 Å of the chosen O, and were followed wherever they relaxed to. No dispersion correction was added, which would lower a molecule's energy in the film. Its turning and rattling are treated as harmonic vibrations, which is crude in a wide void. A formation energy counts from the free molecule at rest. The edges are from a 2×2×2 mesh through Γ. Electrons that spread over more than a quarter of the atoms are the band's, and give no value. Atoms' charges and spins, lengths and harmonic wavenumbers are r²SCAN's, the last with all but the defect's own atoms held. A free energy adds the ideal gases, those atoms' modes and an O₂'s spin states, less the chosen O's three modes for each O of the film that those atoms include or replace, and no other change in the film's vibrations or edges. To see whether the glass itself had relaxed, each of r²SCAN's forms was undone and relaxed, which can miss a gain. A form one hop away wasn't, and may include one. It's the end of a hop that was recorded, and others may end lower. In, Ga and Zn count as bonded to O, F or N within 2.65, 2.35 and 2.5 Å, and to Cl within 0.35 more. Two anions are bonded within 2.1 Å, or 2.3 with Cl. A metal's count of O leaves out an added O₂. Its bond to O is broken or made if it passes that length by 0.15 Å on both sides. Coordinates are in Å from the middle of the defect's anions, or from the O that has most of a lone hole, as are a form's distances to the chosen site and to other forms. The film's change leaves out any atom that is added or taken out, with its bonds.", "film's_making": "The film is modelled by 8 cubic, periodic and stoichiometric cells of 180 atoms, with no surface and no hydrogen of their own. A learned potential cooled each from a melt, at 10 K/ps from 1,900 to 700 K, at no pressure. r²SCAN relaxed the cells to zero pressure, though a cube keeps a shear stress of about 1 GPa, and aged them: it put a vacancy (neutral, and +2) or a proton at each O, or a hydride beside each metal atom, relaxed, undid that and relaxed again, and kept any form that was over 0.04 eV lower with no O–O or metal–metal bond. A wider search can still find lower ones. A sputtered or ALD film isn't made so, and its structure may differ.", "known_errors": "At 30 sites of ten such defects in three compositions, r²SCAN's search was repeated with up to twice the starts and other random shakes. Of their 55 forms, 51 kept their energy within 0.05 eV. The other four differed by 0.3 to 0.5 eV (20 to 35% of r²SCAN's mean gap), two each way, so a search can miss a lower form. In cells four times as large, relaxed again in r²SCAN at the lower cutoff and with no new search, 55 formation energies moved by 0.13 eV, and 39 levels by 0.12 (root mean squares; both about 9% of that gap). Those of charged added O, of two holes and of two trapped electrons moved by up to 0.5. At the same structures, 16 r²SCAN levels differed in VASP by 0.04 eV, and 47 formation energies by 0.08 (root mean squares; 3 and 6% of that gap).", "lab_check": "No energy or level of this defect in an amorphous film was compared with a measurement, so those and their trends with composition are unchecked. In crystals, the enthalpies of making Zn(OH)₂, GaOOH and In(OH)₃ from their metals' oxides and water vapour were compared with measured ones, at 298 K and with r²SCAN's harmonic modes. HSE06's were 20% off (0.14 eV for each H₂O; a root mean square), within our bar of 0.2 eV, DD-PBE0's 19%, HISS's 18% and r²SCAN's 6%. HSE06's changes between metals were off by 97% of the measured changes (0.2 eV), which misses our bar of 50%, mostly as it binds GaOOH's water too weakly. The other hybrids' were about as far off, and r²SCAN's by 25%.", "cell": {"atoms": "In36 Ga36 O108", "side_Å": 13.16, "film's_density_g/cm³": 6.02}, "site": "cell 8, site 135, an O that was chosen beside its cell's widest void", "cell's_gap_eV": {"r²SCAN": 1.48, "HSE06": 2.55, "DD-PBE0": 3.5, "HISS": 3.57, "HSE06, relaxed": 2.63}, "charges": [{"charge": "0", "starting_structures": "178", "it_is": "two hydroxyls", "its_anions": [{"atom": "O", "its_metals_(and_how_many_O_each_has)": "Ga at 1.86 Å (4 O), In at 2.14 Å (6 O)", "Bader_charge_e": -1.31}, {"atom": "O", "its_metals_(and_how_many_O_each_has)": "Ga at 2.01 Å (5 O), In at 2.41 Å (6 O), In at 2.60 Å (6 O)", "Bader_charge_e": -1.29}], "hydrogen": [{"nearest_O_Å": 0.97, "next_O_Å": 2.16, "between_those_O_Å": 3.0, "nearest_O's_metals": "Ga at 2.01 Å (5 O), In at 2.41 Å (6 O), In at 2.60 Å (6 O)", "other_H_Å": 4.766, "Bader_charge_e": 0.58}, {"nearest_O_Å": 1.002, "next_O_Å": 1.61, "between_those_O_Å": 2.58, "nearest_O's_metals": "Ga at 1.86 Å (4 O), In at 2.14 Å (6 O)", "other_H_Å": 4.766, "Bader_charge_e": 0.63}], "from_the_chosen_site_Å": 1.49, "film's_change": {"furthest_move": "O by 0.80 Å", "move_over_0.5_Å": "2 O", "bonds_broken": "1 Ga–O", "bonds_made": "1 In–O and 1 Ga–O"}, "atoms_within_3.5_Å_xyz": "Ga 0.24 -1.38 -0.13; O -1.21 -0.75 0.73; H -1.12 1.33 -0.41; O 1.25 -0.55 -1.42; O 1.40 -0.96 1.26; O -1.40 0.96 -1.26; O 1.39 2.09 -0.48; In 2.37 0.89 0.81; In 0.92 1.25 -2.41; Ga -1.30 -0.55 2.56; H 2.06 -1.69 1.47; In -2.93 -0.75 -0.50; O 0.45 -3.12 -0.77; O -1.91 -2.02 -1.87; O -1.00 3.11 0.79; O 1.03 1.73 2.70", "its_own_atoms'_wavenumbers_cm⁻¹": [3667, 2952, 1136, 988, 925, 774, 585, 451, 418, 308, 286, 212], "formation_energy_eV": {"r²SCAN": -0.73, "HSE06": -0.4, "DD-PBE0": -0.45, "HISS": -0.61, "HSE06, relaxed": -0.39}, "to_add_for_a_free_energy_eV": {"against": "0.01 bar of H₂O", "100 °C": 0.85}, "lowest_form_of_the_other_sort": {"it_is": "a whole molecule", "its_anions": [{"atom": "O", "its_metals_(and_how_many_O_each_has)": "Ga at 2.30 Å (5 O), In at 2.45 Å (6 O)", "Bader_charge_e": -1.31}], "hydrogen": [{"nearest_O_Å": 1.014, "next_O_Å": 1.48, "between_those_O_Å": 2.49, "nearest_O's_metals": "Ga at 2.30 Å (5 O), In at 2.45 Å (6 O)", "other_H_Å": 1.554, "Bader_charge_e": 0.63}, {"nearest_O_Å": 0.996, "next_O_Å": 1.6, "between_those_O_Å": 2.59, "nearest_O's_metals": "Ga at 2.30 Å (5 O), In at 2.45 Å (6 O)", "other_H_Å": 1.554, "Bader_charge_e": 0.62}], "from_the_chosen_site_Å": 2.3, "film's_change": {"furthest_move": "O by 0.29 Å"}, "atoms_within_3.5_Å_xyz": "O 0.00 0.00 0.00; H 0.10 0.69 0.71; H -0.20 -0.83 0.55; Ga -1.04 1.22 -1.65; In 1.99 -0.01 -1.42; O -0.38 -2.05 1.35; O 0.77 1.80 -1.58; O 0.08 1.96 1.69; O -1.64 -0.47 -2.01; O 2.62 0.93 0.43; O 2.32 -1.81 -0.35; O -1.89 2.32 -0.53; Ga 1.27 -2.74 0.88; In 1.55 2.72 0.34; In -2.21 -2.29 0.39; Ga -1.71 2.51 1.23; O 0.99 -0.85 -3.08; O -3.04 -0.70 1.46", "its_own_atoms'_wavenumbers_cm⁻¹": [3082, 2721, 1710, 1082, 893, 878, 396, 325, 251], "formation_energy_eV": {"r²SCAN": -0.13, "HSE06": 0.19, "DD-PBE0": 0.16, "HISS": 0.08, "HSE06, relaxed": 0.19}, "to_add_for_a_free_energy_eV": {"against": "0.01 bar of H₂O", "100 °C": 0.86}}}], "two_hydroxyls_over_the_whole_molecule_eV": {"r²SCAN": -0.61, "HSE06": -0.59, "DD-PBE0": -0.61, "HISS": -0.7, "HSE06, relaxed": -0.58}, "note_on_the_runs": "A run of rough relaxations has up to four, with the time of all and the steps of the longest.", "run_times": ["rough r²SCAN relaxations of a search, in our DFT code, 48 runs (180 to 183 atoms): 74 to 1,743 s each on 4 vCPUs (AMD EPYC, Intel Xeon).", "relaxations with a learned potential, and not DFT (183 atoms): 7 s on one shared H100.", "r²SCAN relaxation and single point, in our DFT code, 2 runs (183 atoms): 261 to 429 s each on 8 vCPUs (AMD EPYC, Intel Xeon).", "single points in HSE06, DD-PBE0, HISS, with the search for lower states, in our DFT code, 2 runs (183 atoms): 40 to 52 s each on one H100.", "HSE06 relaxation and single point, in our DFT code, 2 runs (183 atoms): 26 to 39 s each on one H100.", "r²SCAN force constants by finite differences, in our DFT code, 3 runs (180 to 183 atoms): 317 to 1,212 s each on 8 vCPUs (AMD EPYC, Intel Xeon).", "the molecule H₂O in each method, with its modes, in our DFT code (3 atoms): 227 s on 8 vCPUs (AMD EPYC).", "rough r²SCAN relaxations of a search, in our DFT code (180 atoms): 45 s on 8 vCPUs (AMD EPYC).", "r²SCAN relaxation and single point, in our DFT code (180 atoms): 12 s on one H200.", "single points in HSE06, DD-PBE0, HISS, with the search for lower states, in our DFT code (180 atoms): 46 s on one H200.", "HSE06 relaxation and single point, in our DFT code (180 atoms): 25 s on one H200.", "single points in r²SCAN, HSE06, DD-PBE0, HISS, with the search for lower states, in our DFT code (180 atoms): 130 s on one H200.", "single points in HSE06, with the search for lower states, in our DFT code (180 atoms): 44 s on one H200."]}